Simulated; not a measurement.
{"formula": "La2CrO6", "space_group": "C2/c", "property": "vacancy", "of": {"defect": "Cr vacancy", "charge": 0}, "method": {"name": "r²SCAN supercell, relaxed in a fixed cell", "program": "dft", "known_error": "In 25 pure metals the vacancy's energy was 0.3 eV from the measured one on average and up to 1.1 eV off, and five vacancies other than O's in compounds with a gap were 0.2 to 1.1 eV too low; no alloy or metallic compound was checked, and of magnetic compounds only two oxides, whose O vacancies were 0.3 and 0.9 eV too high."}, "notes": ["It is in a supercell of 108 atoms that repeats every 11.4 Å.", "In the compound the chemical potential of Cr is at most its element's, and wherever it is lower, the vacancy costs less by as much.", "Only the neutral defect was calculated, though in a crystal with a gap a charged one may cost less.", "The remaining notes are on the crystal's structure and ground state.", "The gap in r²SCAN is typically 20 to 30% too narrow, by our tests."], "values": {"formation_energy_with_its_atom_put_in_its_element_eV": 9.51, "the_same_with_no_atom_moved_eV": 15.65, "element_as": "antiferromagnetic bcc Cr (space group Im-3m)", "change_of_net_moment_muB": 0.0}, "structure": {"cell": {"a": 14.443, "b": 4.403, "c": 8.447, "beta": 107.29}, "sites": [["La", "8f", 0.1697, 0.0077, 0.0847], ["Cr", "4e", 0, 0.4581, 0.25], ["O", "8f", 0.0013, 0.2368, 0.4074], ["O", "8f", 0.0978, 0.3329, 0.7976], ["O", "8f", 0.2437, 0.4791, 0.622]], "relaxed_in": "r²SCAN", "starting_structure": "a measured one from the Crystallography Open Database"}, "ground_state": {"method": "r²SCAN", "program": "dft", "energy_above_hull_meV_per_atom": 0, "magnetic_order": "none"}, "notes_on_the_results": {"notes": ["Relaxing moves the nearest atoms: 4 O by 0.05 to 0.23 Å inwards. That counts only the distance from the site, and the whole move is up to 1.90 Å. The distances that shorten by 0.4 Å or more, to under 3.6 Å, are 2 O–O from 2.68 to 1.32 Å, 2 La–O from 4.28 to 2.75 Å, 2 La–O from 4.88 to 3.38 Å, 2 O–O from 3.88 to 2.81 Å, 2 O–O from 3.59 to 3.05 Å, 2 O–O from 4.96 to 3.09 Å and 2 more, which may include new bonds.", "Some of its spins oppose each other, with up to 0.3 μB on one atom. The crystal's gap in r²SCAN is 2.26 eV, and the vacancy leaves 2.0 electrons in it, about 0.5 eV above the valence band, and 2.0 electrons in it, about 1.0 eV above the valence band, and 2.0 electrons in it, about 1.4 eV above the valence band.", "A learned potential (PET-OMat) gave DFT its first guess. It also pushed the atoms around this vacancy to look for other minima, and the lowest that it reached in that way led DFT to a higher form. Six further starting structures for DFT had a new bond between two of the vacancy's anions, or one anion moved into the empty site. One of the first kind gave the lowest form. Also relaxed: the same site from a pushed guess, 0.39 eV higher (its largest move is O's 1.46 Å, its shortest new contact is O–O at 1.31 Å and its highest filled level lies about 1.9 eV above the valence band); the same site from a starting structure with an anion in the empty site, 1.33 eV higher (its largest move is O's 1.75 Å and its shortest new contact is O–O at 1.43 Å); the same site from a starting structure with an anion in the empty site, 1.48 eV higher (its largest move is O's 1.67 Å, its shortest new contact is O–O at 1.44 Å and its highest filled level lies about 0.4 eV above the valence band); the same site from the undistorted crystal, 1.89 eV higher."]}, "run_times": {"this_property": ["The learned potential PET-OMat, relaxations of a supercell with a vacancy (107 atoms, 1 defect position): 3.5 min on 16 vCPUs (AMD EPYC).", "r²SCAN relaxation in a fixed cell, 9 runs (4 k-points): from 50 s (108 atoms, 6 steps) to 2.3 min (107 atoms, spin-polarised, 9 steps) on 16 vCPUs (AMD EPYC), summing to 16 min.", "r²SCAN single point, 15 runs (107 atoms): from 37 s (4 k-points) to 2.4 min (4 k-points, spin-polarised) on 16 vCPUs, summing to 26 min.", "r²SCAN single point, 3 runs: from 16 s (18 atoms, 72 k-points) to 4.0 min (107 atoms, 4 k-points, spin-polarised) on 4 vCPUs, summing to 4.6 min.", "r²SCAN relaxation in a fixed cell, 2 runs (107 atoms, 4 k-points, 9 steps): 57 to 59 s each on 16 vCPUs (AMD EPYC).", "r²SCAN single point, 4 runs (107 atoms, 4 k-points, spin-polarised): 39 to 77 s each on 16 vCPUs, summing to 3.6 min.", "Together these used 14 vCPU-hours.", "Its runs, timed or not, include those on the perfect crystal, but not any shared ones behind its element's energy."]}}